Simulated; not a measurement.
{"step": "Al(C2H5)3I* → Al(C2H5)2I* + C2H5*", "face": "γ-TiAl(110)", "about": "Part of a network of reactions for the thermal atomic layer deposition of TiAl on itself. The slab was cut from the crystal at rev-vdW-DF2's lattice (a = 2.808, c = 4.064 Å), and is 8.4 Å thick, with its lowest 57% of atoms held and Al outermost. Its indices are those of the usual four-atom cell, whose a is √2 times that one. In rev-vdW-DF2 it had the lowest surface energy, by only 1 to 3%, of 8 endings of 5 low-index faces that aren't polar, each in its smallest cell, at chemical potentials midway between those of the film's equilibria with its two neighbouring solids. In rev-vdW-DF2's tests of this slab with Cl, CO and an adatom, a finer k-mesh than the energies' moved an energy of adsorption by up to 0.02 eV (1.3%), a wider cell (where the site was the same) by 0.02 eV (1.4%), and more held layers by 0.09 eV (6.0%), where the percentages are of those energies' mean size. The film is taken to be this form of the crystal, though it may grow in another, or be amorphous. The clean slab has no moment in rev-vdW-DF2, but r²SCAN+rVV10 has a magnetic state that is 5 meV an atom lower, which isn't used.", "method": "Plane-wave PAW DFT in our DFT code. rev-vdW-DF2 made the structures and vibrations, from starts that learned potentials proposed, and r²SCAN+rVV10, optB88-vdW and RPBE are single points on those structures. optB88-vdW is close kin to rev-vdW-DF2, so their agreement shows little, and RPBE has no dispersion, so it binds large fragments too weakly. A star marks what is adsorbed. Each fragment is alone in its cell on a clean face, where a film that grows is crowded and rough. Energies are electronic, with no zero-point energy unless they say so. The slab is Al48Ti36, with its lowest 48 atoms held, in a cell of 1.37 nm² by 30 Å, with a dipole correction. Its k-mesh is 2×2 shifted for structures and 3×3 for energies, which are extrapolated from a Gaussian smearing of 0.2 eV. Each energy had a search for lower electronic states. rev-vdW-DF2's also tested for a magnet, and the other methods have spin only where it found one. Wavenumbers are with the slab held still, so by the reduced mass the stretch of a bond to one of its atoms is too low, by up to about half where that atom is much the lighter. Reactants and products are each at their lowest found, and apart, from runs that aren't among those timed here. Atoms count as bonded within 1.22 times the sum of their covalent radii plus 0.1 Å, and hollows of different stacking aren't told apart.", "search": "The learned potential PET-MAD began 18 scans and 40 guesses with the bonds half made, and refined the lowest, which it also tried at 24 other places. Another learned potential climbed from 32 copies of the lowest tops. DFT tried 4 of the lowest paths, and a lower one may exist. Moves between sites and conformers are taken to be faster than the step. One calculator jumped between all these structures, which is the likely cause of any warning on its trajectory's energy.", "known_errors": ["Against 15 barriers of small molecules on Ru, Rh, Ir and NiAl, derived from measurements (three are those of functionals that match molecular beams, one of them RPBE), the mean absolute error was 0.41 eV (46% of the mean size) in rev-vdW-DF2, 0.50 (55%) in r²SCAN+rVV10, 0.35 (39%) in optB88-vdW and 0.16 (18%) in RPBE. On average rev-vdW-DF2 put the 7 from the gas 0.56 eV (77%) too low, the 5 splittings on the surface 0.29 eV (31%) too low and the 3 recombinations 0.28 eV (22%) too high. In rev-vdW-DF2, 29 differences between them of over 0.2 eV (0.87 on average) were 58% off, and 86% had the right sign. So rev-vdW-DF2 missed our pass mark (0.2 eV and 25%, with differences under 50% off and 85% right in sign). RPBE met it. Trends between faces are barely tested. No measured case had a halogen, a precursor or a large ligand, or was on Mo or a silicide.", "In all 26 whole reactions that were checked against tabulated enthalpies (of metal halides, carbonyls and RuO₄), all four methods put the way from the gaseous precursor to the film too far uphill, by a mean 1.6 to 1.9 eV a molecule (47% to 57% of the mean size). Their spread doesn't show this error, and how it's shared among the steps is unknown.", "A random 162 steps were searched again on PET-MAD alone, about three times as hard and from another seed. In rev-vdW-DF2 its top was over 0.1 eV lower (about 14% of a typical barrier) in 24, and that much higher in 11. Only 10 of the lower ones were converged saddles that lead to the products, and those were at most 0.5 eV lower.", "As a test of the program alone, VASP made r²SCAN+rVV10 single points on the same structures for 1099 steps of smaller fragments without spin. Its barriers differed from our DFT code's by a mean 0.004 eV (0.6% of their mean size), and by at most 0.03."], "outcome": "The top is a saddle that was converged on DFT's forces, with a negative curvature along its mode. DFT relaxations from its two sides gave the structures before and after it. Those could stop at 0.05 eV/Å, so either may be a shelf and no true minimum.", "top_above_the_reactants_eV": {"r²SCAN+rVV10": 0.59, "optB88-vdW": 0.49, "RPBE": 0.48}, "reaction_energy_eV": {"rev-vdW-DF2": -0.39, "r²SCAN+rVV10": -0.47, "optB88-vdW": -0.27, "RPBE": -0.2, "range": "0.27 eV, 81% of their mean size (0.20 eV without RPBE)", "signs": "agree"}, "rates": {"about": "By transition-state theory, at kT/h over the highest in free energy of the top and the two sides, with no tunnelling, diffusion or count of equivalent paths. Where two fragments meet, a constant is per site, and is to be multiplied by both coverages. The adsorbate's atoms vibrate harmonically on a rigid slab, with imaginary modes and those under 50 cm⁻¹ raised to that, which understates the entropy of what is loosely bound.", "°C": [200, 300, 400], "forward": {"rev-vdW-DF2_zero_point_change_to_the_top_eV": 0.0, "rev-vdW-DF2_prefactor_over_the_top_at_300_°C_per_s": "3.6e+12", "log10_rate_constant_per_s": {"rev-vdW-DF2": [7.2, 8.1, 8.8], "r²SCAN+rVV10": [6.2, 7.3, 8.1], "optB88-vdW": [7.3, 8.2, 8.9], "RPBE": [7.4, 8.3, 9.0], "range": [1.2, 1.0, 0.9], "range_without_RPBE": [1.1, 0.9, 0.8]}}, "backward": {"rev-vdW-DF2_zero_point_change_to_the_top_eV": 0.02, "rev-vdW-DF2_prefactor_over_the_top_at_300_°C_per_s": "1.2e+13", "log10_rate_constant_per_s": {"rev-vdW-DF2": [3.3, 5.0, 6.2], "r²SCAN+rVV10": [1.6, 3.6, 5.0], "optB88-vdW": [4.8, 6.2, 7.2], "RPBE": [5.7, 7.0, 7.9], "range": [4.1, 3.4, 2.9], "range_without_RPBE": [3.2, 2.6, 2.2]}}}, "in_rev-vdW-DF2": {"apart": {"Al(C2H5)3I*": "C to 1 Al; I to 1 Al", "Al(C2H5)2I*": "Al to 3 Al and 1 Ti; C to 1 Al; I to 1 Al", "C2H5*": "C to 1 Al"}, "along_the_path": {"before": {"eV_against_the_top_on_the_structures_mesh": -0.38, "parting_Al1–C16_Å": 2.4, "bonded": "C to 1 Al; I to 1 Al"}, "top": {"eV_against_the_top_on_the_structures_mesh": 0.0, "parting_Al1–C16_Å": 3.64, "bonded": "C to 1 Al"}, "after": {"eV_against_the_top_on_the_structures_mesh": -0.34, "parting_Al1–C16_Å": 3.25, "bonded": "Al to 2 Al; C to 1 Al; I to 1 Al"}}, "at_the_top": {"bonds_to_the_slab_Å": {"C16–Al(s)": [2.02]}, "own_bonds_Å": {"Al1–C2": 1.97, "C2–C5": 1.54, "Al1–C9": 1.97, "C9–C12": 1.53, "C16–C19": 1.53, "Al1–I23": 2.56}, "bader_charge_e": -0.79, "bader_charges_e": {"Al1": 2.13, "C2": -0.69, "C5": 0.04, "C9": -0.7, "C12": 0.03, "C16": -0.61, "C19": 0.03, "I23": -0.74}, "work_function_eV": {"clean": 4.29, "with_it": 4.07}, "largest_move_of_a_slab_atom_Å": 0.34, "wavenumbers_cm-1": "27i 18 23 29 39 43 54 63 81 83 92 100 115 117 199 209 230 233 261 269 278 427 530 535 559 626 637 860 895 908 918 934 943 984 986 993 1122 1175 1179 1195 1211 1218 1350 1362 1365 1368 1384 1389 1422 1436 1436 1446 1448 1457 2884 2891 2894 2912 2915 2926 2932 2935 2946 2950 2959 2965 2984 2987 3000", "structure_Å": "Al1 0.00 0.00 3.81; C2 -0.82 -1.60 4.61; H3 -1.75 -1.29 5.12; H4 -1.14 -2.25 3.77; C5 0.08 -2.41 5.57; H6 0.40 -1.81 6.44; H7 1.00 -2.75 5.06; H8 -0.44 -3.30 5.95; C9 -0.61 1.86 3.60; H10 -1.09 1.91 2.61; H11 -1.43 2.03 4.33; C12 0.46 2.96 3.72; H13 1.28 2.80 3.01; H14 0.03 3.96 3.51; H15 0.91 2.99 4.72; C16 -3.31 -0.32 2.33; H17 -3.77 0.65 2.57; H18 -2.30 -0.28 2.78; C19 -4.11 -1.46 2.95; H20 -4.22 -1.35 4.05; H21 -3.64 -2.45 2.77; H22 -5.12 -1.52 2.52; I23 2.44 -0.39 3.13; Al(s) -3.01 -0.38 0.33"}}, "run_times": ["a search for a fragment's poses with the learned potential PET-MAD (107 atoms): 959 s on 16 vCPUs (AMD EPYC).", "a search for a step's saddles with the learned potential PET-MAD (107 atoms): 2,173 s on 16 vCPUs (AMD EPYC).", "rev-vdW-DF2 search for a saddle and its ends in our DFT code, with the learned potential PET-MAD choosing the steps, 3 runs (107 atoms): 673 to 4,071 s each on 16 vCPUs (AMD EPYC, Intel Xeon).", "rev-vdW-DF2 relaxation of a slab in our DFT code (84 atoms): 24 s on 16 vCPUs (AMD EPYC).", "rev-vdW-DF2 single point on a slab in our DFT code, with a search for lower electronic states, 3 runs (84 to 107 atoms): 24 to 426 s each on 16 vCPUs (AMD EPYC).", "r²SCAN+rVV10 single point on a slab in our DFT code, with a search for lower electronic states, 2 runs (84 to 107 atoms): 224 to 405 s each on 16 vCPUs (Intel Xeon).", "optB88-vdW single point on a slab in our DFT code, with a search for lower electronic states, 2 runs (84 to 107 atoms): 51 to 53 s each on 16 vCPUs (AMD EPYC).", "RPBE single point on a slab in our DFT code, with a search for lower electronic states, 2 runs (84 to 107 atoms): 79 to 134 s each on 16 vCPUs (Intel Xeon).", "searches for saddles and their ends with a learned potential, and not DFT (107 atoms): 38 s on one shared H100.", "rev-vdW-DF2 relaxation of a held top in our DFT code, with the learned potential PET-MAD choosing the steps (107 atoms): 76 s on 16 vCPUs (AMD EPYC).", "rev-vdW-DF2 force constants of an adsorbate by finite differences in our DFT code, 4 runs (107 atoms): 757 to 2,444 s each on 16 vCPUs (AMD EPYC, Intel Xeon)."]}